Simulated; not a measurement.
{"formula": "Li", "space_group": "Im-3m", "property": "relaxed structure and ground state", "method": {"name": "r²SCANh", "program": "dft", "in_general": "The crystal is relaxed with density functional theory in a plane-wave PAW code, using r²SCANh, a hybrid of r²SCAN with a tenth of exact exchange, with spin. DFT starts from a learned potential's guess (PET-MAD or PET-OMat) where that lies near the starting structure, and from the starting structure too where the guess goes far. A few collinear magnetic orders are tried wherever a moment survives, and the relaxation keeps the starting symmetry unless such an order lowers it. All this is at 0 K, for perfectly ordered crystals, without zero-point energy, spin–orbit coupling, a Hubbard U or long-range dispersion forces. Here r²SCAN relaxes each crystal first and searches its magnetic orders. r²SCANh then relaxes it again on a coarser k-mesh, and its energy is corrected to the usual mesh by the change that r²SCAN shows between the two. That leaves an error of about 2 meV per atom in an insulator, and up to 20 in a metal. Where both functionals give a crystal no moments and a gap of over 0.15 eV, and r²SCAN shows that the coarser mesh displaces its structure, that is corrected in the same way."}, "notes": ["r²SCANh began from r²SCAN's result, and ran on a coarser k-mesh. Its energy is corrected to the usual mesh by the change that r²SCAN shows between the two, which in a metal leaves it uncertain by 5 to 20 meV per atom."], "structure": {"cell": {"a": 3.477}, "sites": [["Li", "2a", 0, 0, 0]], "relaxed_in": "r²SCANh", "starting_structure": "a measured one from the Crystallography Open Database", "before_relaxation": {"space_group": "Im-3m", "cell": {"a": 3.509}, "sites": [["Li", "2a", 0, 0, 0]]}}, "values": {"volume_Å3_per_atom": 21.02, "density_g_per_cm3": 0.55, "formation_energy_eV_per_atom": 0.0, "band_gap_eV": 0.0, "magnetic_order": "none"}, "measured": ["Measured at 293 K: a = 3.509 Å (Covington and Montgomery, The Journal of Chemical Physics, 1957; COD 9012448). The relaxed volume is 2.7% smaller."], "notes_on_the_results": {"notes": ["Relaxed Li: space group Im-3m, 1 atom in the primitive cell, 21.02 Å³ per atom, 0.55 g/cm³", "Neighbours: Li has 8 Li at 3.01 Å [cube].", "Formation energy: 0.000 eV per atom, from bcc Li (space group Im-3m).", "Magnetism: no moments.", "r²SCAN had relaxed the crystal to 21.02 Å³ per atom.", "Band gap (r²SCANh): none, so it is a metal."]}, "run_times": {"this_calculation": ["r²SCAN single point, 3 runs (1 atom): from 1 s (13×13×13 k-mesh) to 2 s (22×22×22 k-mesh) on 4 vCPUs (Intel Xeon), summing to 5 s.", "r²SCAN relaxation, 3 runs (1 atom): from 5 s (22×22×22 k-mesh, 2 steps) to 9 s (16×16×16 k-mesh, spin-polarised, 5 steps) on 4 vCPUs (Intel Xeon), summing to 23 s.", "r²SCANh relaxation (1 atom, 13×13×13 k-mesh, 2 steps): 15 s on 16 vCPUs (Intel Xeon).", "Together these used 5.9 vCPU-minutes."]}}